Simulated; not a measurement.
{"step": "cyclo[C(CH2)CHCHCHCH]* → cyclo[C(CH)CHCHCHCH]* + H*", "face": "Ir(100)", "about": "Part of a network of reactions for the thermal atomic layer deposition of Ir on itself. The slab was cut from the crystal at rev-vdW-DF2's lattice (a = 3.859 Å), and is 7.7 Å thick, with its lowest 60% of atoms held. In rev-vdW-DF2 its surface energy is 22% above that of the lowest face that was tried, (111). In rev-vdW-DF2's tests of this slab with Cl, CO and an adatom, a finer k-mesh than the energies' moved an energy of adsorption by up to 0.009 eV (0.5%), a wider cell (where the site was the same) by 0.02 eV (0.9%), and more held layers by 0.06 eV (3.3%), where the percentages are of those energies' mean size. This face is as it was cut. A real clean Ir(100) takes on a denser, nearly hexagonal top layer, which many adsorbates undo, and which wasn't calculated.", "method": "Plane-wave PAW DFT in our DFT code. rev-vdW-DF2 made the structures and vibrations, from starts that learned potentials proposed, and r²SCAN+rVV10, optB88-vdW and RPBE are single points on those structures. optB88-vdW is close kin to rev-vdW-DF2, so their agreement shows little, and RPBE has no dispersion, so it binds large fragments too weakly. A star marks what is adsorbed. Each fragment is alone in its cell on a clean face, where a film that grows is crowded and rough. Energies are electronic, with no zero-point energy unless they say so. The slab is Ir80, with its lowest 48 atoms held, in a cell of 1.19 nm² by 22.5 Å, with a dipole correction. Its k-mesh is 2×2 shifted for structures and 3×3 shifted for energies, which are extrapolated from a Gaussian smearing of 0.2 eV. Each energy had a search for lower electronic states. rev-vdW-DF2's also tested for a magnet, and the other methods have spin only where it found one. Wavenumbers are with the slab held still, so by the reduced mass the stretch of a bond to one of its atoms is too low, by up to about half where that atom is much the lighter. Reactants and products are each at their lowest found, and apart, from runs that aren't among those timed here. Free molecules and solids were relaxed in rev-vdW-DF2 too, in cells and meshes of their own, and each method has one cutoff for them and the slab. Atoms count as bonded within 1.22 times the sum of their covalent radii plus 0.1 Å, and hollows of different stacking aren't told apart.", "search": "The learned potential PET-MAD began 18 scans and 40 guesses with the bonds half made, and refined the lowest, which it also tried at 24 other places. Another learned potential climbed from 32 copies of the lowest tops. DFT tried 2 of the lowest paths, and a lower one may exist. Moves between sites and conformers are taken to be faster than the step. One calculator jumped between all these structures, which is the likely cause of any warning on its trajectory's energy.", "known_errors": ["Against 15 barriers of small molecules on Ru, Rh, Ir and NiAl, derived from measurements (three are those of functionals that match molecular beams, one of them RPBE), the mean absolute error was 0.41 eV (46% of the mean size) in rev-vdW-DF2, 0.50 (55%) in r²SCAN+rVV10, 0.35 (39%) in optB88-vdW and 0.16 (18%) in RPBE. On average rev-vdW-DF2 put the 7 from the gas 0.56 eV (77%) too low, the 5 splittings on the surface 0.29 eV (31%) too low and the 3 recombinations 0.28 eV (22%) too high. In rev-vdW-DF2, 29 differences between them of over 0.2 eV (0.87 on average) were 58% off, and 86% had the right sign. So rev-vdW-DF2 missed our pass mark (0.2 eV and 25%, with differences under 50% off and 85% right in sign). RPBE met it. Trends between faces are barely tested. No measured case had a halogen, a precursor or a large ligand, or was on Mo or a silicide.", "A random 162 steps were searched again on PET-MAD alone, about three times as hard and from another seed. In rev-vdW-DF2 its top was over 0.1 eV lower (about 14% of a typical barrier) in 24, and that much higher in 11. Only 10 of the lower ones were converged saddles that lead to the products, and those were at most 0.5 eV lower.", "As a test of the program alone, VASP made r²SCAN+rVV10 single points on the same structures for 1099 steps of smaller fragments without spin. Its barriers differed from our DFT code's by a mean 0.004 eV (0.6% of their mean size), and by at most 0.03."], "outcome": "The top is a saddle that was converged on DFT's forces, with a negative curvature along its mode. DFT relaxations from its two sides gave the structures before and after it. Those could stop at 0.05 eV/Å, so either may be a shelf and no true minimum.", "top_above_the_reactants_eV": {"rev-vdW-DF2": 0.78, "r²SCAN+rVV10": 0.77, "optB88-vdW": 0.91, "RPBE": 0.91, "range": "0.14 eV, 17% of their mean size (0.14 eV without RPBE)"}, "top_above_the_free_molecule_eV": {"rev-vdW-DF2": -3.57, "r²SCAN+rVV10": -4.11, "optB88-vdW": -3.24, "RPBE": -1.73, "range": "2.38 eV, 75% of their mean size (0.87 eV without RPBE)", "signs": "agree"}, "reaction_energy_eV": {"rev-vdW-DF2": 0.1, "r²SCAN+rVV10": 0.04, "optB88-vdW": 0.23, "RPBE": 0.24, "range": "0.20 eV, 131% of their mean size (0.19 eV without RPBE)", "signs": "agree"}, "rates": {"about": "By transition-state theory, at kT/h over the highest in free energy of the top and the two sides, with no tunnelling, diffusion or count of equivalent paths. Where two fragments meet, a constant is per site, and is to be multiplied by both coverages. The adsorbate's atoms vibrate harmonically on a rigid slab, with imaginary modes and those under 50 cm⁻¹ raised to that, which understates the entropy of what is loosely bound.", "°C": [200, 300, 400], "forward": {"rev-vdW-DF2_zero_point_change_to_the_top_eV": -0.19, "rev-vdW-DF2_prefactor_over_the_top_at_300_°C_per_s": "3.6e+12", "log10_rate_constant_per_s": {"rev-vdW-DF2": [6.2, 7.4, 8.2], "r²SCAN+rVV10": [6.3, 7.4, 8.3], "optB88-vdW": [4.8, 6.2, 7.2], "RPBE": [4.8, 6.2, 7.2], "range": [1.5, 1.2, 1.1], "range_without_RPBE": [1.5, 1.2, 1.1]}}, "backward": {"rev-vdW-DF2_zero_point_change_to_the_top_eV": 0.0, "rev-vdW-DF2_prefactor_over_the_top_at_300_°C_per_s": "8.8e+12", "log10_rate_constant_per_s": {"rev-vdW-DF2": [5.7, 7.0, 7.9], "r²SCAN+rVV10": [5.1, 6.5, 7.5], "optB88-vdW": [5.7, 7.0, 7.9], "RPBE": [5.8, 7.1, 8.0], "range": [0.7, 0.6, 0.5], "range_without_RPBE": [0.6, 0.5, 0.4]}}, "from_the_gas": {"about": "Of an ideal gas that is trapped at every collision, and then either leaves or takes this step, on 15 sites a nm².", "collisions_per_site_and_s_at_10_Pa": [9100.0, 8300.0, 7700.0], "log10_chance_per_collision": {"rev-vdW-DF2": [0.0, 0.0, 0.0], "r²SCAN+rVV10": [0.0, 0.0, 0.0], "optB88-vdW": [0.0, 0.0, 0.0], "RPBE": [0.0, 0.0, 0.0], "range": [0.0, 0.0, 0.0], "range_without_RPBE": [0.0, 0.0, 0.0]}}}, "in_rev-vdW-DF2": {"apart": {"cyclo[C(CH2)CHCHCHCH]*": "C to 1 Ir (×6)", "cyclo[C(CH)CHCHCHCH]*": "C to 2 Ir (×2); C to 1 Ir (×4)", "H*": "H to 2 Ir"}, "along_the_path": {"before": {"eV_against_the_top_on_the_structures_mesh": -0.52, "parting_C1–H3_Å": 1.1, "bonded": "C to 1 Ir (×6)"}, "top": {"eV_against_the_top_on_the_structures_mesh": 0.0, "parting_C1–H3_Å": 1.53, "bonded": "C to 2 Ir (×2); H to 1 Ir; C to 1 Ir (×4)"}, "after": {"eV_against_the_top_on_the_structures_mesh": -0.69, "parting_C1–H3_Å": 2.94, "bonded": "C to 2 Ir (×2); H to 2 Ir; C to 1 Ir (×4)"}}, "at_the_top": {"bonds_to_the_slab_Å": {"C1–Ir(s)": [2.12, 2.24], "H3–Ir(s)": [1.66], "C4–Ir(s)": [2.38, 2.45], "C5–Ir(s)": [2.08], "C7–Ir(s)": [2.23], "C9–Ir(s)": [2.23], "C11–Ir(s)": [2.09]}, "own_bonds_Å": {"C1–C4": 1.52, "C4–C5": 1.48, "C5–C7": 1.5, "C7–C9": 1.5, "C4–C11": 1.48, "C9–C11": 1.5}, "bader_charge_e": -0.34, "bader_charges_e": {"C1": -0.21, "C4": -0.1, "C5": -0.1, "C7": -0.09, "C9": -0.09, "C11": -0.1}, "work_function_eV": {"clean": 5.81, "with_it": 4.78}, "d_band_centre_of_the_bonded_atoms_when_clean_eV": -2.02, "largest_move_of_a_slab_atom_Å": 0.16, "wavenumbers_cm-1": "819i 153 176 220 360 389 433 463 539 555 607 616 642 724 795 803 818 864 891 895 917 928 1002 1069 1114 1145 1203 1214 1239 1286 1918 2943 3012 3023 3048 3058", "structure_Å": "C1 0.00 0.00 1.66; H2 0.25 -0.57 2.57; H3 -1.43 -0.53 1.80; C4 -0.05 1.51 1.85; C5 -1.26 2.35 2.00; H6 -2.12 2.00 2.57; C7 -0.84 3.79 2.03; H8 -1.36 4.45 2.73; C9 0.66 3.81 2.04; H10 1.15 4.50 2.74; C11 1.12 2.39 2.03; H12 2.01 2.06 2.57; Ir(s) 1.26 -0.69 0.10; Ir(s) -1.50 -0.73 0.16; Ir(s) 1.34 2.02 -0.02; Ir(s) -1.53 2.03 -0.04; Ir(s) -1.45 4.70 0.08; Ir(s) 1.26 4.70 0.08"}}, "notes": ["No barrier was sought between the gas and its adsorbed state."], "run_times": ["a search for a fragment's poses with the learned potential PET-MAD (92 atoms): 755 s on 16 vCPUs (AMD EPYC).", "a search for a step's saddles with the learned potential PET-MAD (92 atoms): 1,547 s on 16 vCPUs (Intel Xeon).", "rev-vdW-DF2 search for a saddle and its ends in our DFT code, with the learned potential PET-MAD choosing the steps (92 atoms): 1,316 s on 16 vCPUs (Intel Xeon).", "rev-vdW-DF2 relaxation of a slab in our DFT code (80 atoms): 58 s on 16 vCPUs (Intel Xeon).", "rev-vdW-DF2 single point on a slab in our DFT code, with a search for lower electronic states, 3 runs (80 to 92 atoms): 42 to 458 s each on 16 vCPUs (AMD EPYC).", "r²SCAN+rVV10 single point on a slab in our DFT code, with a search for lower electronic states, 2 runs (80 to 92 atoms): 168 to 184 s each on 16 vCPUs (AMD EPYC, Intel Xeon).", "optB88-vdW single point on a slab in our DFT code, with a search for lower electronic states, 2 runs (80 to 92 atoms): 99 to 189 s each on 16 vCPUs (AMD EPYC, Intel Xeon).", "RPBE single point on a slab in our DFT code, with a search for lower electronic states, 2 runs (80 to 92 atoms): 84 to 125 s each on 16 vCPUs (Intel Xeon).", "searches for saddles and their ends with a learned potential, and not DFT (92 atoms): 21 s on one shared H100.", "rev-vdW-DF2 force constants of an adsorbate by finite differences in our DFT code, 2 runs (92 atoms): 723 to 931 s each on 16 vCPUs (AMD EPYC, Intel Xeon)."]}